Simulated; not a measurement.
{"formula": "Ti2Co2Pt2ZnAl", "space_group": "P-4m2", "property": "altermagnetism and spin splitting", "method": {"name": "r²SCAN", "program": "The DFT code and BoltzTraP2 26.3.1", "known_error": "Its classing of a given order agreed with a second analysis for all 137 antiferromagnets in our tests, and r²SCAN overstated the largest splitting by 40% in the one metal that we set against photoemission (Yang et al., arXiv:2405.12575)."}, "notes": ["These values belong to the calculated collinear order, which may well not be the real one, and another order would have others.", "The remaining notes are on the crystal's structure and ground state.", "r²SCAN can give a metal moments that are too large, or that the real one lacks, and can choose the wrong order."], "values": {"is_altermagnet": true, "largest_spin_moment_within_a_sphere_μB": 1.66, "wave_type": "d", "mean_splitting_in_the_top_1_eV_of_filled_states_eV": 0.06, "mean_splitting_in_the_bottom_1_eV_of_empty_states_eV": 0.043, "largest_splitting_in_those_filled_states_eV": 0.308, "largest_spin_polarisation_of_a_current_percent": null, "is_clearly_below_other_sorts_of_order": false, "best_other_order_less_best_altermagnet_meV_per_magnetic_atom": -1.7}, "structure": {"cell": {"a": 4.277, "c": 6.055}, "sites": [["Ti", "1a", 0, 0, 0], ["Ti", "1c", 0.5, 0.5, 0.5], ["Co", "2g", 0, 0.5, 0.2491], ["Pt", "2g", 0, 0.5, 0.7441], ["Zn", "1b", 0.5, 0.5, 0], ["Al", "1d", 0, 0, 0.5]], "relaxed_in": "r²SCAN", "starting_structure": "a calculated one from the Open Quantum Materials Database"}, "ground_state": {"method": "r²SCAN", "program": "dft", "energy_above_hull_meV_per_atom": 0, "magnetic_order": "antiferromagnetic"}, "notes_on_the_results": {"notes": ["In the calculated order, spins are opposed in 2/3 of the Co–Co pairs at 4.28 Å and in none at 6.05 Å. The real crystal's pattern can be another.", "It is an altermagnet, of d-wave type. No translation or inversion takes one spin's atoms to the other's, but a fourfold rotoinversion does. So the two spins' bands are split, with a sign that changes across two surfaces through Γ. Of the orders that were searched, the best that isn't an altermagnet lies within 4 meV per Co of it, which is too close to rank. That compares the best order of each sort on the structure and k-points of the search's rougher runs, and so leaves out what each gains by relaxing. The two oppose about the same shares of the near pairs of spins, so a list of orders by those shares may show them as one. An order that alternates from cell to cell is no altermagnet. For each of the 5 distinct ways to double the cell, the one that is most like this order was also run, with no atom moved from this order's own relaxed structure. The lowest of those, which alternates across the (110) planes, lies within 4 meV per Co of it, which is too close to rank. The energy that is given for the best other order counts the lowest of the doubled cells too.", "The splittings leave out spin–orbit coupling, and are between each band and the same band of the other spin at its k-point. A mean splitting is over a mesh of 1,009 k-points that is skewed to keep off the planes where symmetry allows no splitting. The largest splitting found in the top 1 eV of the filled states is 0.31 eV, between −0.82 and −0.52 eV from the Fermi level, at a point near k = (0.5, 0.31, 0.07). Bands are paired in order of energy, which understates a splitting where they cross. By BoltzTraP2, at 300 K and with one relaxation time for both spins, a current is polarised by 2% at most, which is less than the k-mesh resolves. Here k is in the reciprocal axes of the conventional cell."]}, "run_times": {"this_property": ["r²SCAN single point with band energies (8 atoms, 768 k-points, bands at 504 k-points, spin-polarised): 42 s on 16 vCPUs (AMD EPYC).", "BoltzTraP2, band interpolation and Boltzmann transport for one spin (8 atoms, 5 bands, 324 irreducible k-points): 3 s on 16 vCPUs (AMD EPYC).", "r²SCAN single point, 2 runs (spin-polarised): 36 s (8 atoms, 432 k-points) and 56 s (16 atoms, 216 k-points) on 4 vCPUs (AMD EPYC).", "r²SCAN single point, 4 runs (16 atoms, spin-polarised): from 26 s to 34 s (both of those: 216 k-points) on 16 vCPUs (AMD EPYC), summing to 2.0 min.", "Together these used 50 vCPU-minutes."]}}